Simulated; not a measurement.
{"formula": "C14H16N14Zn", "space_group": "C2/m", "property": "effective masses", "method": {"name": "r²SCAN+rVV10 without spin–orbit coupling or phonons, as the bare bands' conductivity masses, averaged over each edge's carriers at 300 K", "program": "The DFT code and BoltzTraP2 26.3.1", "known_error": "We have no test on bands as narrow as its holes', whose masses depend strongly on the functional, and whose real carriers often hop as small polarons, while in our tests the electrons' masses of 12 semiconductors were 8% off HSE06's."}, "notes": ["A carrier's mass is the harmonic mean over directions.", "The distance to the next band is the least at one k-point, among the states within 0.1 eV of the edge.", "Coordinates of k are in the reciprocal axes of the conventional cell.", "The remaining notes are on the crystal's structure and ground state.", "r²SCAN makes azides too stable beside N₂. So an azide can seem stable though the real one would release energy by giving off N₂.", "The gap in r²SCAN+rVV10 is typically 20 to 30% too narrow, by our tests."], "values": {"electron_mass_mₑ": 2.2, "electron_masses_by_direction_mₑ": {"at 2° from c": 1.5, "along b": 1.9, "at 2° from the normal to the bc plane": 4.8}, "electron_density_of_states_mass_mₑ": 2.2, "effective_density_of_conduction_states_at_300_K_per_cm3": 8.4e+19, "conduction_bottom_at": "Γ", "distance_to_the_next_conduction_band_eV": 0.14, "hole_mass_mₑ": 9.3, "hole_masses_by_direction_mₑ": {"at 8° from c": 5.3, "at 8° from the normal to the bc plane": 10, "along b": 28}, "hole_density_of_states_mass_mₑ": 10, "effective_density_of_valence_states_at_300_K_per_cm3": 8.2e+20, "valence_top_at": "near k = (0.27, 0, 0.14)", "distance_to_the_next_valence_band_eV": 0.02}, "structure": {"cell": {"a": 16.014, "b": 9.037, "c": 6.915, "beta": 109.72}, "sites": [["Zn", "2a", 0, 0, 0], ["C", "4i", 0.2841, 0, 0.9599], ["C", "8j", 0.0943, 0.192, 0.7516], ["C", "8j", 0.1243, 0.2786, 0.0586], ["C", "8j", 0.1466, 0.3131, 0.7639], ["N", "4i", 0.0783, 0, 0.3205], ["N", "4i", 0.1566, 0, 0.3883], ["N", "4i", 0.234, 0, 0.4602], ["N", "8j", 0.0812, 0.171, 0.9364], ["N", "8j", 0.1651, 0.3674, 0.9599], ["H", "4i", 0.2252, 0, 1.005], ["H", "4i", 0.265, 0, 0.7928], ["H", "8j", 0.0658, 0.1196, 0.6225], ["H", "8j", 0.1286, 0.2956, 0.2162], ["H", "8j", 0.174, 0.3641, 0.6572]], "relaxed_in": "r²SCAN+rVV10", "starting_structure": "a measured one from the Crystallography Open Database"}, "ground_state": {"method": "r²SCAN+rVV10", "program": "dft", "energy_above_hull_meV_per_atom": 251, "magnetic_order": "none"}, "run_times": {"this_property": ["r²SCAN+rVV10 single point with band energies, 6 runs (45 atoms, 24 k-points): from 8 s (bands at 1 k-point) to 54 s (bands at 320 k-points) on 16 vCPUs (AMD EPYC), summing to 2.8 min.", "BoltzTraP2, band interpolation and Boltzmann transport (45 atoms, 6 bands, 321 irreducible k-points): 4 s on 4 vCPUs (Intel Xeon).", "Together these used 45 vCPU-minutes."]}}